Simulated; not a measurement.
{"formula": "FeSiO3", "space_group": "Pbca", "property": "relaxed structure and ground state", "method": {"name": "r²SCAN", "program": "VASP 6.6.1", "in_general": "The crystal is relaxed with density functional theory in VASP, a plane-wave PAW code, using r²SCAN, a meta-GGA functional, with spin. DFT starts from a learned potential's guess (PET-MAD or PET-OMat) where that lies near the starting structure, and from the starting structure too where the guess goes far. A few collinear magnetic orders are tried wherever a moment survives, and the relaxation keeps the starting symmetry unless such an order lowers it. All this is at 0 K, for perfectly ordered crystals, without zero-point energy, spin–orbit coupling, a Hubbard U or long-range dispersion forces. VASP gives the energies, forces and stresses, and our own optimiser moves the atoms and the cell, with the stress corrected for the finite cutoff."}, "structure": {"cell": {"a": 5.242, "b": 18.509, "c": 9.027}, "sites": [["Fe", "8c", 0.1254, 0.1251, 0.1569], ["Fe", "8c", 0.117, 0.1231, 0.5036], ["Si", "8c", 0.0579, 0.7237, 0.6607], ["Si", "8c", 0.2169, 0.0258, 0.8332], ["O", "8c", 0.048, 0.6891, 0.1601], ["O", "8c", 0.0636, 0.6845, 0.5014], ["O", "8c", 0.0768, 0.5518, 0.7049], ["O", "8c", 0.1743, 0.1942, 0.7347], ["O", "8c", 0.1938, 0.5646, 0.9837], ["O", "8c", 0.2189, 0.5622, 0.3306]], "relaxed_in": "r²SCAN", "starting_structure": "a measured one from the Crystallography Open Database", "before_relaxation": {"space_group": "Pbca", "cell": {"a": 5.239, "b": 18.417, "c": 9.073}, "sites": [["Fe", "8c", 0.1259, 0.1242, 0.1539], ["Fe", "8c", 0.1338, 0.1223, 0.5145], ["Si", "8c", 0.0486, 0.7276, 0.661], ["Si", "8c", 0.211, 0.0268, 0.8346], ["O", "8c", 0.039, 0.6847, 0.166], ["O", "8c", 0.06, 0.6881, 0.5039], ["O", "8c", 0.084, 0.5523, 0.7027], ["O", "8c", 0.182, 0.1977, 0.736], ["O", "8c", 0.193, 0.567, 0.9804], ["O", "8c", 0.215, 0.5611, 0.3374]]}}, "values": {"volume_Å3_per_atom": 10.95, "density_g_per_cm3": 4.0, "formation_energy_eV_per_atom": -2.317, "cohesive_energy_eV_per_atom": 5.87, "band_gap_eV": 1.0, "least_direct_gap_eV": 1.04, "magnetic_order": "antiferromagnetic", "net_spin_moment_μB_per_formula_unit": 0.0, "largest_atomic_spin_moment_μB": 3.47}, "measured": ["Measured at an unlisted temperature: a = 5.239 Å, b = 18.417 Å and c = 9.073 Å (Hugh-Jones et al., Physics and Chemistry of Minerals, 1997; COD 9006422). That crystal was made under high pressure. The relaxed volume is 0.1% larger. In the measured cell, the relaxed fractional coordinates put every atom within 0.14 Å of its measured place."], "notes_on_the_results": {"notes": ["Relaxed FeSiO₃: space group Pbca, 80 atoms in the primitive cell, 10.95 Å³ per atom, 4.00 g/cm³", "Neighbours: Fe1 has 6 O at 2.06 to 2.23 Å [FeO₆ octahedron, angles 84 to 97°]. Fe2 has 6 O (4 at 1.96 to 2.11 and 2 at 2.49 to 2.76 Å) [1 more O at 3.11 Å]. Si1 and Si2 have 4 O at 1.61 to 1.66 Å [SiO₄ tetrahedron, angles 101 to 117°]. O1 and O6 have 1 Si at 1.61 to 1.63 Å and 3 Fe at 2.08 to 2.23 Å. O2 and O5 have 1 Si at 1.61 Å and 2 Fe at 1.96 to 2.14 Å. O3 and O4 have 2 Si at 1.63 to 1.66 Å (132 to 139° apart) and 1 Fe at 2.49 to 2.76 Å. The shortest Fe–Si distance is 2.90 Å, Fe–Fe 2.96 Å and Si–Si 3.02 Å.", "Formation energy: −2.317 eV per atom, from ferromagnetic bcc Fe (space group Im-3m), Si (space group Fd-3m) and O₂ molecules.", "Magnetism: antiferromagnetic, with no net moment. Spins are parallel out to 3.13 Å, and opposed in all of the Fe2–Fe2 pairs at 4.72 Å and in all of the Fe1–Fe2 pairs at 4.86 Å. The spins form alternating (010) layers, 4.7 Å apart. The moments within atomic spheres, whose radii are about 0.4 of each atom's shortest bond and so grow with it, are Fe1 ±3.47, Fe2 ±3.28, O1 ±0.10, O2 ±0.08, O5 ±0.08, O6 ±0.10 μB. A doubled cell would be over our limit of 80 atoms, so spins that are one cell apart were parallel in every start.", "This is the lowest state found from nine collinear starts. On the structure relaxed from parallel spins, rougher runs with fewer k-points give the states these energies in meV per Fe, by the share of pairs that are opposed: this order (none of Fe1–Fe2 at 2.96 Å, none of Fe1–Fe1 at 3.11 Å, all of Fe2–Fe2 at 4.72 Å and all of Fe1–Fe2 at 4.86 Å), −2.6; none of Fe1–Fe2 at 2.96 Å, none of Fe1–Fe1 at 3.11 Å, none of Fe2–Fe2 at 4.72 Å and all of Fe1–Fe2 at 4.86 Å, −1.4; none of Fe1–Fe2 at 2.96 Å, none of Fe1–Fe1 at 3.11 Å, all of Fe2–Fe2 at 4.72 Å and none of Fe1–Fe2 at 4.86 Å, −1.1; parallel, 0; all of Fe1–Fe2 at 2.96 Å, none of Fe1–Fe1 at 3.11 Å, none of Fe2–Fe2 at 4.72 Å and all of Fe1–Fe2 at 4.86 Å, +41. With the full k-points, and relaxed only where that promised a gain, this state lies 2.5 meV per Fe below parallel spins. Relaxing this order promised next to no gain, so its structure is the one to which the parallel start relaxed. The list leaves out further states, from +26 up.", "Band gap (r²SCAN): 1.00 eV, indirect, from Γ to a point near k = (0.33, 0, 0.5). The least direct gap is 1.04 eV, at Γ. Here k is in the reciprocal axes of the conventional cell."]}, "run_times": {"this_calculation": ["The learned potential PET-OMat, first guess at the structure, which DFT may not use (80 atoms): 17 s on 4 vCPUs (AMD EPYC).", "VASP, r²SCAN single point, 12 runs (80 atoms): from 43 min to 3.0 h (both of those: 12 k-points, spin-polarised, light settings) on 16 vCPUs, summing to 19 h.", "VASP, r²SCAN single point (80 atoms, 48 k-points, spin-polarised): 2.2 h on 32 vCPUs (AMD EPYC).", "The learned potential PET-OMat, finite-difference Hessian to precondition DFT's relaxation (80 atoms): 26 s on 4 vCPUs (AMD EPYC).", "VASP, r²SCAN relaxation (80 atoms, 12 k-points, spin-polarised, 7 steps): 4.4 h on 32 vCPUs (AMD EPYC).", "VASP, r²SCAN single point with band energies (80 atoms, 24 k-points, bands at 44 k-points, spin-polarised): 4.8 h on 32 vCPUs (AMD EPYC).", "Together these used 663 vCPU-hours."]}}